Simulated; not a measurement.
{"formula": "ThAsS", "space_group": "P4/nmm", "property": "orbital make-up of the electronic states", "method": {"name": "r²SCAN, with Löwdin's projections of the states", "program": "our DFT code", "known_error": "In our tests on 61 crystals, our DFT code and VASP agreed within 0.05 eV on a centre and 1 point on a share nine times in ten, but another choice of orbitals often changes a share by 10 to 60% of itself, and typically moves a centre by 0.1 eV, or by 0.3 for an early metal's d and 0.7 for a metal's p."}, "notes": ["Our DFT code projects the states on free atoms' orbitals, made orthogonal by Löwdin's method, and our own script averages over energy, so counts and shares are approximate.", "A shell's centre is the mean energy of the middle 80% of its filled states, over all its element's atoms, and its marks are the means around their 10% and 90% points. Its count includes its share of the bonds, so a formally empty shell has one too.", "Energies are from the Fermi level, and states are counted down to −12 eV, or −17 for Th 6d, As 4s, As 4p and S 3p. A shell may have gaps between its marks, so its centre is a mean and needn't be a level. Weight in a distant band can pull a mark far out, and the centre too.", "Densities of states are of both spins, and are converged to about 5%, except beside narrow peaks and in dips. Those at the Fermi level are averaged over about 0.1 eV, so beside a steep edge they take in its tail.", "The rest of the states lies in shells that aren't named, such as most elements' outer s, or in no orbital, as between the atoms. Most metals' empty p shells aren't projected on, so their neighbours' counts and shares take in part of that weight.", "The d shell of Th is wide enough to take in part of the neighbours' states, so its weight in the filled states and at the Fermi level can be too high.", "The f shell of Th is empty in the free atom, so its count is mixed in from other states, and its weight in the filled states and at the Fermi level depends much on the projection.", "These states are calculated without spin–orbit coupling, which would split Th 5f and Th 6d."], "values": {"filled_shells": {"Th 6d": {"electrons_per_atom": 2.4, "centre_eV": null, "lower_mark_eV": null, "upper_mark_eV": -1.5}, "Th 5f": {"electrons_per_atom": 0.7, "centre_eV": -2.75, "lower_mark_eV": -5.4, "upper_mark_eV": -0.2}, "As 4s": {"electrons_per_atom": 1.6, "centre_eV": -11.2, "lower_mark_eV": -12.9, "upper_mark_eV": -6.5}, "As 4p": {"electrons_per_atom": 3.3, "centre_eV": -3.57, "lower_mark_eV": -6.9, "upper_mark_eV": -1.5}, "S 3p": {"electrons_per_atom": 4.5, "centre_eV": -4.8, "lower_mark_eV": -6.1, "upper_mark_eV": -3.4}}, "states_at_the_fermi_level_per_eV_per_atom": 0.34, "mean_states_per_eV_per_atom_in_ranges_from_the_fermi_level": {"−1.5 to 0 eV": 0.21, "−0.3 to 0 eV": 0.28, "0 to 0.3 eV": 0.38, "0 to 1.5 eV": 1.19}, "shares_at_the_fermi_level_percent": {"Th 5f": 34, "Th 6d": 32, "As 4p": 23, "S 3p": 3, "As 4s": 2, "the rest": 5}, "states_at_the_fermi_level_per_eV_per_atom_of_its_element": {"Th 6d": 0.33, "Th 5f": 0.35, "As 4s": 0.023, "As 4p": 0.23, "S 3p": 0.03}}, "structure": {"origin_choice": 2, "cell": {"a": 4.027, "c": 8.35}, "sites": [["Th", "2c", 0.25, 0.25, 0.2787], ["As", "2a", 0.75, 0.25, 0], ["S", "2c", 0.25, 0.25, 0.6321]], "relaxed_in": "r²SCAN", "starting_structure": "a calculated one from the Materials Project"}, "ground_state": {"method": "r²SCAN", "program": "our DFT code", "energy_above_hull_meV_per_atom": 29, "magnetic_order": "none"}, "notes_on_the_results": {"notes": ["Part of Th 6d lies far down, among the s bands, which pull its lower mark down to −12.6 eV, and can pull its centre too, which comes out at −5.02 eV, so neither is given as a value.", "Within 1.5 eV of the Fermi level the density of states, per eV and atom and averaged over about 0.1 eV, is highest (2.75) at the upper end of that range. Within 1.5 eV of the Fermi level it is lowest (0.13) at the lower end of that range."]}, "run_times": {"this_property": ["Our DFT code, r²SCAN single point with density of states (6 atoms, 405 k-points, 2,048-point k-mesh for the density of states): 32 s on 4 vCPUs (AMD EPYC)."]}}